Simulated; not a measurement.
{"formula": "IrPtCu2", "space_group": "R-3m", "property": "electric field gradients and quadrupole couplings", "method": {"name": "r²SCAN", "program": "dft", "known_error": "These runs use the DFT code's usual PAW data, as the ground state did."}, "notes": ["The gradients are for atoms at rest. Vzz is the tensor's principal value of largest size. A coupling is the size of eQVzz/h, for the isotope's tabulated quadrupole moment Q (Stone, IAEA, INDC(NDS)-0833, 2021).", "Spin–orbit coupling is left out, which can move the gradients at and beside Ir and Pt. In our tests it moved some heavy elements' by next to nothing, and Bi's in Bi₂Se₃ by over half.", "We haven't compared a gradient at Pt with measurement, so the known error doesn't cover it.", "The gradients are those of the magnetic state, whose order, uneven filling of the orbitals or slight distortion can give a site a gradient or an asymmetry that the structure's symmetry forbids. Where it makes a site's atoms differ, the largest is given. An NQR line leaves out the hyperfine field of that order, which would split it."], "caution": "Some of these results are doubtful; see the notes after them.", "structure": {"cell": {"a": 2.692, "c": 25.557}, "sites": [["Ir", "3a", 0, 0, 0], ["Pt", "3b", 0, 0, 0.5], ["Cu", "6c", 0, 0, 0.2509]], "relaxed_in": "r²SCAN", "starting_structure": "a calculated one from the Alexandria database"}, "values": {"sites": {"Ir": {"Vzz_1e21_V_per_m2": 5.32, "asymmetry": 0.0, "Vzz_axis": "along c", "isotope": "191Ir", "quadrupole_coupling_size_MHz": 105, "highest_NQR_line_MHz": 52.5}, "Pt": {"Vzz_1e21_V_per_m2": 1.77, "asymmetry": 0.0}, "Cu": {"Vzz_1e21_V_per_m2": -2.05, "asymmetry": 0.0, "isotope": "63Cu", "quadrupole_coupling_size_MHz": 10.9, "highest_NQR_line_MHz": 5.46}}}, "ground_state": {"method": "r²SCAN", "program": "dft", "energy_above_hull_meV_per_atom": 87, "magnetic_order": "ferromagnetic", "kind_of_order_is_decided_in_this_method": false}, "notes_on_the_results": {"notes": ["At Ir, a coarser mesh of k-points changes the gradient by 5%.", "By Löwdin's projections in the DFT code, Ir's d orbitals hold 8.04 electrons, and dxy + dx²−y² − (dxz + dyz)/2 − dz² is −0.31, with z along the axis of Vzz. These counts move charge from anions to cations, so they compare only between sites with like neighbours, and to about 0.03 electron. A positive imbalance makes Vzz more positive, but uneven p orbitals, which aren't counted, often outweigh it.", "The gradient at Pt is what is left of large parts that cancel.", "The gradient at Ir is less sure than the known error says.", "At Pt and Cu, a coarser mesh of k-points may change the gradient by up to a quarter, or by 0.04 × 10²¹ V/m² where it is small.", "The remaining notes are on the crystal's structure and ground state.", "The magnetic order is undecided, since the lowest states are too close to rank with confidence. DFT often gives a metal weak moments that the real one lacks, so this one's may not be real.", "The moments vanish in a run with spin–orbit coupling, so the magnetic order that is given may exist only without it."]}, "run_times": {"this_property": ["r²SCAN single point with electric field gradients (4 atoms, 21,296 k-points, spin-polarised): 2.0 min on 16 vCPUs (Intel Xeon).", "r²SCAN single point with electric field gradients on a coarser k-mesh as a check (4 atoms, 8,192 k-points, spin-polarised): 39 s on 16 vCPUs (Intel Xeon).", "r²SCAN single point (4 atoms, 5,400 k-points, spin-polarised): 50 s on 16 vCPUs (AMD EPYC).", "Together these used 56 vCPU-minutes."]}}